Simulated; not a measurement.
{"material": "amorphous Hf₀.₆Al₀.₄O₁.₈ on Ge", "family": "amorphous insulators on silicon, germanium and other cubic channels", "design": {"channel": "Ge", "host": "Hf", "guest": "Al", "share": 0.4, "nitrogen": 0}, "what": "one periodic stack of amorphous Hf₀.₆Al₀.₄O₁.₈ and Ge(001), with two interfaces", "formula": "Al18Hf27Ge88O97", "method": "A stack is periodic, with two abrupt interfaces on Ge(001), and has no native oxide, interlayer, hydrogen or fixed charge. The insulator has just enough extra anions to take the electrons of the faces' cut bonds. The insulator was melted and quenched between the faces by the learned potential PET-MAD, with every mass set to 25 u, under restraints that keep the channel whole, its back bonds free of anions, the anions apart and the film unpolarised. Then r²SCAN relaxed it for up to about eight steps at one k-point, with the channel's inner planes held, and lined up the two sides by the potentials at their atoms. The insulator's edges are medians over 6 cells of the glass alone, which PET-MAD quenched and r²SCAN relaxed. They are from PBE0 with 1/ε∞ of exact exchange, in one snapshot of PET-MAD's zero-point and 300 K vibrations. The channel's edges are HSE06's at r²SCAN's lattice, with the valence edge raised as spin–orbit coupling raises r²SCAN's. The code is our DFT code, but for the channel's lattice and spin–orbit shift and the glass's ε∞, which are VASP's.", "check_against_measurements": {"summary": "This method failed its check, against internal photoemission from one group on 12 channels and photoemission from seven groups on silicon. Between channels, a change in the insulator's conduction edge over the channel's valence edge was 0.68 eV off (root mean square), where 0.5 was allowed and predicting no change gives 0.70. A change of insulator was 0.69 eV off for electrons, against 0.64, and 0.87 for holes, against 0.92. Without silica, both were about twice as far off as predicting no change. Against internal photoemission, the conduction edges of insulators other than silica lay 0.5 eV too low on silicon, on average, and 0.5 eV too high on germanium. Barriers for holes were 0.7 eV too high on average, and Al₂O₃'s and HfO₂'s on silicon 0.9 to 2.3 eV too high. Nine of the alloy channels weren't compared, SiGe among them. The channel's gap, which the barrier for electrons subtracts, is unchecked, as are the density, the permittivity and the bonds.", "properties": {}}, "caveats": ["The potential feels no long-range field, and it sets where the ions near the interface end up, and so the interface's dipole. Melting eight pairs again in r²SCAN moved their mean barriers by up to 0.7 eV, and the standard errors leave that out.", "A stack has a gap if r²SCAN gives it over 0.3 eV at its one k-point. The others are averaged in, and the mean is unsound if they are the majority.", "By our own rule, a cell is partly crystallised if its cations' strongest Bragg peak is over half a perfect crystal's. Glassy ones have 0.15 to 0.4 of it, and some lie between.", "The hybrid's gaps of these glasses can miss those of real films by about 2 eV either way. Silica's is 9.9 eV against a measured 8.9 (Afanas'ev and Stesmans, 2000)."], "against_photoemission": "This very pair wasn't compared. In the check's HfO₂ on Ge, the insulator's conduction edge over the channel's valence edge is 0.52 eV above one group's measured value, and the barrier for holes is within 0.1 eV of what follows from that group's gap of the insulator. This design may miss by another amount.", "this_stack": {"electron_barrier_ev": 3.042, "hole_barrier_ev": 2.92, "r2scan_gap_at_one_k_point_ev": 0.726}, "mean_of_all_stacks": {"electron_barrier_ev": 2.823, "hole_barrier_ev": 3.141, "percent_with_a_gap": 100.0}, "partly_crystallised": false, "strongest_bragg_peak_of_the_cations": 0.286, "mean_atom_of_the_channel_faces": {"bonds_to_insulator_anions": 2.062, "bonds_to_insulator_cations": 0.062, "bonds_along_the_face": 0.0, "share_with_under_four_bonds": 0.0}, "largest_force_left_ev_angstrom": 0.272, "quench_ps": 13.8, "structure_from_learned_potential": {"lattice_angstrom": [[11.361, 0.0, 0.0], [0.0, 11.361, 0.0], [0.0, 0.0, 30.555]], "sites_fractional": [["Ge", 0.0461, 0.0305, 0.4643], ["Ge", 0.2433, 0.244, 0.4606], ["Ge", 0.0002, 0.53, 0.465], ["Ge", 0.2514, 0.7101, 0.4785], ["Ge", 0.5374, 0.0304, 0.4622], ["Ge", 0.7355, 0.2452, 0.4687], ["Ge", 0.5394, 0.5276, 0.4738], ["Ge", 0.7421, 0.7455, 0.4642], ["Ge", 0.12, 0.3825, 0.4204], ["Ge", 0.3837, 0.1292, 0.4178], ["Ge", 0.1478, 0.8687, 0.4224], ["Ge", 0.39, 0.6241, 0.4236], ["Ge", 0.6268, 0.3812, 0.4211], ["Ge", 0.8819, 0.1323, 0.4238], ["Ge", 0.6343, 0.8833, 0.417], ["Ge", 0.8711, 0.6358, 0.4152], ["Ge", 0.9998, 0.2549, 0.3734], ["Ge", 0.2557, 0.0016, 0.3729], ["Ge", 0.0078, 0.7591, 0.3733], ["Ge", 0.2543, 0.5039, 0.375], ["Ge", 0.5035, 0.2571, 0.3727], ["Ge", 0.7616, 0.0061, 0.3729], ["Ge", 0.5027, 0.7554, 0.3737], ["Ge", 0.7509, 0.5009, 0.3724], ["Ge", 0.125, 0.125, 0.3253], ["Ge", 0.375, 0.375, 0.3253], ["Ge", 0.125, 0.625, 0.3253], ["Ge", 0.375, 0.875, 0.3253], ["Ge", 0.625, 0.125, 0.3253], ["Ge", 0.875, 0.375, 0.3253], ["Ge", 0.625, 0.625, 0.3253], ["Ge", 0.875, 0.875, 0.3253], ["Ge", 0.0, 0.0, 0.2789], ["Ge", 0.25, 0.25, 0.2789], ["Ge", 0.0, 0.5, 0.2789], ["Ge", 0.25, 0.75, 0.2789], ["Ge", 0.5, 0.0, 0.2789], ["Ge", 0.75, 0.25, 0.2789], ["Ge", 0.5, 0.5, 0.2789], ["Ge", 0.75, 0.75, 0.2789], ["Ge", 0.125, 0.375, 0.2324], ["Ge", 0.375, 0.125, 0.2324], ["Ge", 0.125, 0.875, 0.2324], ["Ge", 0.375, 0.625, 0.2324], ["Ge", 0.625, 0.375, 0.2324], ["Ge", 0.875, 0.125, 0.2324], ["Ge", 0.625, 0.875, 0.2324], ["Ge", 0.875, 0.625, 0.2324], ["Ge", 0.0, 0.25, 0.1859], ["Ge", 0.25, 0.0, 0.1859], ["Ge", 0.0, 0.75, 0.1859], ["Ge", 0.25, 0.5, 0.1859], ["Ge", 0.5, 0.25, 0.1859], ["Ge", 0.75, 0.0, 0.1859], ["Ge", 0.5, 0.75, 0.1859], ["Ge", 0.75, 0.5, 0.1859], ["Ge", 0.125, 0.125, 0.1394], ["Ge", 0.375, 0.375, 0.1394], ["Ge", 0.125, 0.625, 0.1394], ["Ge", 0.375, 0.875, 0.1394], ["Ge", 0.625, 0.125, 0.1394], ["Ge", 0.875, 0.375, 0.1394], ["Ge", 0.625, 0.625, 0.1394], ["Ge", 0.875, 0.875, 0.1394], ["Ge", 0.0033, 0.9973, 0.0887], ["Ge", 0.2539, 0.2438, 0.0934], ["Ge", 0.005, 0.4974, 0.0933], ["Ge", 0.251, 0.7485, 0.091], ["Ge", 0.504, 0.0018, 0.0902], ["Ge", 0.7534, 0.2426, 0.0917], ["Ge", 0.5036, 0.503, 0.0909], ["Ge", 0.7438, 0.7539, 0.0925], ["Ge", 0.1302, 0.3657, 0.0482], ["Ge", 0.3813, 0.131, 0.0443], ["Ge", 0.1279, 0.8662, 0.0414], ["Ge", 0.3819, 0.6323, 0.0431], ["Ge", 0.6338, 0.3746, 0.0477], ["Ge", 0.8698, 0.1147, 0.04], ["Ge", 0.6278, 0.8773, 0.0407], ["Ge", 0.8778, 0.6294, 0.0521], ["Ge", 0.9762, 0.2737, 0.9993], ["Ge", 0.2622, 0.9956, 0.0001], ["Ge", 0.9841, 0.7414, 0.9971], ["Ge", 0.2721, 0.4813, 0.0041], ["Ge", 0.5227, 0.2495, 0.9983], ["Ge", 0.7804, 0.9611, 0.9896], ["Ge", 0.4731, 0.7875, 0.9919], ["Ge", 0.7729, 0.4936, 0.0061], ["O", 0.9838, 0.0665, 0.8758], ["Al", 0.8509, 0.6984, 0.6142], ["O", 0.4368, 0.8293, 0.7563], ["O", 0.4945, 0.9364, 0.5025], ["Hf", 0.6013, 0.875, 0.8906], ["O", 0.063, 0.779, 0.5517], ["Hf", 0.7285, 0.775, 0.8057], ["Hf", 0.5222, 0.6802, 0.7106], ["Hf", 0.8115, 0.442, 0.5624], ["O", 0.7612, 0.6154, 0.5796], ["O", 0.5656, 0.2983, 0.7175], ["O", 0.7547, 0.745, 0.9053], ["O", 0.5058, 0.4858, 0.5287], ["O", 0.1581, 0.4547, 0.5818], ["Al", 0.9353, 0.4655, 0.827], ["O", 0.0673, 0.3065, 0.6807], ["Al", 0.7735, 0.3914, 0.7557], ["O", 0.4816, 0.5535, 0.7542], ["O", 0.5357, 0.2711, 0.9393], ["Al", 0.6059, 0.1543, 0.6934], ["O", 0.0464, 0.3931, 0.7972], ["O", 0.7039, 0.1377, 0.7434], ["O", 0.2019, 0.6965, 0.6082], ["O", 0.2839, 0.835, 0.5205], ["Hf", 0.7409, 0.8772, 0.7001], ["O", 0.9163, 0.7945, 0.736], ["Hf", 0.4331, 0.5155, 0.821], ["Hf", 0.2313, 0.3174, 0.7977], ["Hf", 0.4044, 0.0711, 0.8566], ["O", 0.2969, 0.4242, 0.8465], ["O", 0.5887, 0.5869, 0.6559], ["Hf", 0.0576, 0.4516, 0.6418], ["Al", 0.3681, 0.2429, 0.6452], ["O", 0.0472, 0.8198, 0.875], ["Hf", 0.6311, 0.6067, 0.9076], ["Al", 0.1599, 0.9053, 0.5447], ["O", 0.668, 0.3398, 0.7921], ["O", 0.0158, 0.2668, 0.9426], ["O", 0.99, 0.5117, 0.7044], ["O", 0.6702, 0.0163, 0.6694], ["O", 0.5281, 0.036, 0.9056], ["O", 0.4286, 0.9445, 0.5906], ["O", 0.3671, 0.6391, 0.6865], ["Al", 0.3746, 0.805, 0.8097], ["O", 0.7345, 0.2442, 0.6694], ["O", 0.451, 0.8939, 0.8497], ["Hf", 0.0517, 0.4591, 0.9334], ["O", 0.4772, 0.529, 0.8893], ["O", 0.7868, 0.3256, 0.514], ["O", 0.2499, 0.9026, 0.7979], ["Hf", 0.6281, 0.4011, 0.6633], ["O", 0.0955, 0.6549, 0.4804], ["Al", 0.2091, 0.9825, 0.6531], ["Al", 0.1749, 0.1961, 0.698], ["O", 0.3645, 0.8929, 0.9754], ["O", 0.3971, 0.3688, 0.7762], ["Hf", 0.6939, 0.3237, 0.8571], ["O", 0.9183, 0.3952, 0.6069], ["O", 0.6946, 0.7022, 0.7451], ["Al", 0.6283, 0.1297, 0.9334], ["O", 0.8213, 0.8175, 0.5056], ["O", 0.9866, 0.5341, 0.8763], ["O", 0.1531, 0.1321, 0.4859], ["Al", 0.8254, 0.176, 0.7085], ["O", 0.9013, 0.8409, 0.5989], ["O", 0.2311, 0.1364, 0.6464], ["O", 0.8734, 0.7074, 0.8254], ["O", 0.9596, 0.5196, 0.5233], ["O", 0.2346, 0.0211, 0.8764], ["O", 0.8914, 0.2855, 0.7445], ["Hf", 0.9788, 0.2042, 0.8066], ["O", 0.2676, 0.597, 0.5228], ["O", 0.0221, 0.0139, 0.7877], ["O", 0.1287, 0.2185, 0.8422], ["O", 0.8947, 0.8581, 0.976], ["O", 0.7232, 0.4855, 0.876], ["O", 0.7438, 0.4763, 0.7085], ["Al", 0.9265, 0.857, 0.542], ["O", 0.6299, 0.13, 0.9913], ["O", 0.5703, 0.1047, 0.8187], ["O", 0.6579, 0.6269, 0.4879], ["O", 0.4935, 0.1462, 0.6497], ["Al", 0.8238, 0.0602, 0.8744], ["O", 0.821, 0.1194, 0.8187], ["O", 0.1116, 0.2268, 0.7544], ["Hf", 0.5145, 0.2338, 0.7753], ["O", 0.3488, 0.6611, 0.822], ["O", 0.6831, 0.5538, 0.9657], ["O", 0.4868, 0.0833, 0.7323], ["Al", 0.7009, 0.0521, 0.7928], ["O", 0.7129, 0.9177, 0.7639], ["Hf", 0.3471, 0.984, 0.7436], ["Hf", 0.0199, 0.936, 0.727], ["Al", 0.0515, 0.3811, 0.7355], ["Al", 0.2972, 0.6057, 0.6368], ["O", 0.7366, 0.1831, 0.8962], ["Hf", 0.8562, 0.6199, 0.7223], ["Hf", 0.9221, 0.7087, 0.8888], ["O", 0.3072, 0.3369, 0.4987], ["O", 0.7362, 0.9892, 0.933], ["Hf", 0.498, 0.9682, 0.646], ["O", 0.6025, 0.7202, 0.846], ["O", 0.8937, 0.0333, 0.7027], ["O", 0.5131, 0.327, 0.8521], ["O", 0.6599, 0.4183, 0.5977], ["O", 0.3116, 0.2704, 0.7019], ["O", 0.9031, 0.4168, 0.9814], ["O", 0.8054, 0.7209, 0.6684], ["Hf", 0.3529, 0.4489, 0.7122], ["O", 0.977, 0.647, 0.9495], ["O", 0.452, 0.3913, 0.6594], ["Hf", 0.1093, 0.6036, 0.5527], ["O", 0.1853, 0.0857, 0.9633], ["O", 0.0251, 0.9709, 0.5204], ["O", 0.3473, 0.9334, 0.6782], ["O", 0.8503, 0.5126, 0.7807], ["O", 0.995, 0.6328, 0.6167], ["O", 0.1789, 0.0343, 0.7162], ["O", 0.3785, 0.4046, 0.973], ["O", 0.5226, 0.7389, 0.5618], ["Hf", 0.1068, 0.9522, 0.842], ["Hf", 0.5675, 0.5899, 0.5864], ["O", 0.1623, 0.9329, 0.5999], ["O", 0.3385, 0.2, 0.8962], ["Hf", 0.3343, 0.4226, 0.5547], ["O", 0.1946, 0.3611, 0.9166], ["O", 0.2234, 0.4879, 0.6631], ["O", 0.5368, 0.7611, 0.9382], ["O", 0.6353, 0.1348, 0.4873], ["O", 0.3458, 0.1485, 0.7974], ["O", 0.7322, 0.9349, 0.8482], ["Al", 0.4375, 0.8567, 0.5447], ["Hf", 0.3881, 0.3685, 0.9063], ["O", 0.0941, 0.8663, 0.6709], ["Hf", 0.1577, 0.1787, 0.9082], ["O", 0.5795, 0.8256, 0.678], ["O", 0.8767, 0.327, 0.8422], ["O", 0.354, 0.291, 0.5912], ["Al", 0.078, 0.7942, 0.6179], ["O", 0.2019, 0.4381, 0.7474], ["O", 0.1662, 0.5461, 0.969], ["O", 0.3968, 0.5515, 0.5983]]}, "structure_after_r2scan": {"lattice_angstrom": [[11.361, 0.0, 0.0], [0.0, 11.361, 0.0], [0.0, 0.0, 30.555]], "sites_fractional": [["Ge", 0.0381, 0.0173, 0.4642], ["Ge", 0.2327, 0.2346, 0.4593], ["Ge", 0.9996, 0.5269, 0.4638], ["Ge", 0.2449, 0.7076, 0.4764], ["Ge", 0.5279, 0.0265, 0.4642], ["Ge", 0.7351, 0.2358, 0.4664], ["Ge", 0.5343, 0.5129, 0.4694], ["Ge", 0.7345, 0.7311, 0.4645], ["Ge", 0.1163, 0.378, 0.4196], ["Ge", 0.3796, 0.1255, 0.4179], ["Ge", 0.144, 0.8636, 0.4222], ["Ge", 0.3861, 0.6204, 0.4239], ["Ge", 0.6271, 0.3708, 0.419], ["Ge", 0.8789, 0.1226, 0.423], ["Ge", 0.6254, 0.8762, 0.42], ["Ge", 0.8677, 0.6301, 0.4149], ["Ge", 0.9959, 0.2501, 0.3726], ["Ge", 0.2523, 0.998, 0.3725], ["Ge", 0.0049, 0.7553, 0.3727], ["Ge", 0.2514, 0.5007, 0.3744], ["Ge", 0.4996, 0.2519, 0.3714], ["Ge", 0.7544, 0.9985, 0.3734], ["Ge", 0.4991, 0.7518, 0.3734], ["Ge", 0.748, 0.4971, 0.3712], ["Ge", 0.125, 0.125, 0.3253], ["Ge", 0.375, 0.375, 0.3253], ["Ge", 0.125, 0.625, 0.3253], ["Ge", 0.375, 0.875, 0.3253], ["Ge", 0.625, 0.125, 0.3253], ["Ge", 0.875, 0.375, 0.3253], ["Ge", 0.625, 0.625, 0.3253], ["Ge", 0.875, 0.875, 0.3253], ["Ge", 0.0, 0.0, 0.2789], ["Ge", 0.25, 0.25, 0.2789], ["Ge", 0.0, 0.5, 0.2789], ["Ge", 0.25, 0.75, 0.2789], ["Ge", 0.5, 0.0, 0.2789], ["Ge", 0.75, 0.25, 0.2789], ["Ge", 0.5, 0.5, 0.2789], ["Ge", 0.75, 0.75, 0.2789], ["Ge", 0.125, 0.375, 0.2324], ["Ge", 0.375, 0.125, 0.2324], ["Ge", 0.125, 0.875, 0.2324], ["Ge", 0.375, 0.625, 0.2324], ["Ge", 0.625, 0.375, 0.2324], ["Ge", 0.875, 0.125, 0.2324], ["Ge", 0.625, 0.875, 0.2324], ["Ge", 0.875, 0.625, 0.2324], ["Ge", 0.0, 0.25, 0.1859], ["Ge", 0.25, 0.0, 0.1859], ["Ge", 0.0, 0.75, 0.1859], ["Ge", 0.25, 0.5, 0.1859], ["Ge", 0.5, 0.25, 0.1859], ["Ge", 0.75, 0.0, 0.1859], ["Ge", 0.5, 0.75, 0.1859], ["Ge", 0.75, 0.5, 0.1859], ["Ge", 0.125, 0.125, 0.1394], ["Ge", 0.375, 0.375, 0.1394], ["Ge", 0.125, 0.625, 0.1394], ["Ge", 0.375, 0.875, 0.1394], ["Ge", 0.625, 0.125, 0.1394], ["Ge", 0.875, 0.375, 0.1394], ["Ge", 0.625, 0.625, 0.1394], ["Ge", 0.875, 0.875, 0.1394], ["Ge", 0.0014, 0.9972, 0.0896], ["Ge", 0.2506, 0.2463, 0.0933], ["Ge", 0.0031, 0.4989, 0.0934], ["Ge", 0.2487, 0.7498, 0.0915], ["Ge", 0.5007, 0.004, 0.0901], ["Ge", 0.7494, 0.2454, 0.0925], ["Ge", 0.4997, 0.5056, 0.0916], ["Ge", 0.7422, 0.7553, 0.0928], ["Ge", 0.1277, 0.3692, 0.0472], ["Ge", 0.3724, 0.1293, 0.0435], ["Ge", 0.1217, 0.8637, 0.0415], ["Ge", 0.3754, 0.6313, 0.0428], ["Ge", 0.6269, 0.3766, 0.0482], ["Ge", 0.8656, 0.1158, 0.042], ["Ge", 0.623, 0.8782, 0.0406], ["Ge", 0.8726, 0.6287, 0.0515], ["Ge", 0.9688, 0.2737, 0.0024], ["Ge", 0.2539, 0.9908, 0.9998], ["Ge", 0.9726, 0.7442, 0.9965], ["Ge", 0.262, 0.4881, 0.0013], ["Ge", 0.5173, 0.2473, 0.0004], ["Ge", 0.7738, 0.9674, 0.9915], ["Ge", 0.4681, 0.7856, 0.9928], ["Ge", 0.7645, 0.4945, 0.0063], ["O", 0.9655, 0.0605, 0.883], ["Al", 0.8342, 0.6883, 0.6179], ["O", 0.4113, 0.8664, 0.766], ["O", 0.4717, 0.9557, 0.509], ["Hf", 0.5587, 0.8722, 0.8881], ["O", 0.0493, 0.7683, 0.5559], ["Hf", 0.7179, 0.7578, 0.8141], ["Hf", 0.5541, 0.6305, 0.7017], ["Hf", 0.8119, 0.4321, 0.5598], ["O", 0.7581, 0.6024, 0.5784], ["O", 0.5765, 0.2977, 0.7248], ["O", 0.7532, 0.7312, 0.8913], ["O", 0.4935, 0.4669, 0.5234], ["O", 0.1509, 0.4504, 0.5824], ["Al", 0.8848, 0.4711, 0.8276], ["O", 0.0499, 0.3118, 0.6825], ["Al", 0.7145, 0.37, 0.7509], ["O", 0.474, 0.5428, 0.7532], ["O", 0.5253, 0.2697, 0.9413], ["Al", 0.5814, 0.1425, 0.6974], ["O", 0.0075, 0.4006, 0.7966], ["O", 0.6792, 0.1151, 0.7475], ["O", 0.1967, 0.6842, 0.6095], ["O", 0.2713, 0.8267, 0.5215], ["Hf", 0.7238, 0.8609, 0.7071], ["O", 0.901, 0.7826, 0.7379], ["Hf", 0.4175, 0.5228, 0.8174], ["Hf", 0.2086, 0.3167, 0.8007], ["Hf", 0.3879, 0.0841, 0.8612], ["O", 0.2894, 0.4243, 0.8484], ["O", 0.5881, 0.5651, 0.6419], ["Hf", 0.0465, 0.4551, 0.6431], ["Al", 0.3502, 0.2269, 0.6465], ["O", 0.0273, 0.8122, 0.8672], ["Hf", 0.6293, 0.6029, 0.9043], ["Al", 0.1468, 0.8932, 0.5472], ["O", 0.6326, 0.3364, 0.8004], ["O", 0.9983, 0.2616, 0.9454], ["O", 0.9737, 0.511, 0.7065], ["O", 0.6428, 0.9968, 0.6771], ["O", 0.5121, 0.0329, 0.909], ["O", 0.4242, 0.9043, 0.5972], ["O", 0.3831, 0.6166, 0.6837], ["Al", 0.3362, 0.8132, 0.8117], ["O", 0.7137, 0.221, 0.6697], ["O", 0.4077, 0.8929, 0.8558], ["Hf", 0.0389, 0.4523, 0.9345], ["O", 0.5049, 0.4845, 0.8781], ["O", 0.791, 0.3172, 0.5105], ["O", 0.2045, 0.8973, 0.7965], ["Hf", 0.6208, 0.3803, 0.6551], ["O", 0.0888, 0.6559, 0.4793], ["Al", 0.1852, 0.9794, 0.6562], ["Al", 0.151, 0.1975, 0.6984], ["O", 0.361, 0.8901, 0.9749], ["O", 0.3797, 0.3629, 0.7782], ["Hf", 0.6643, 0.3317, 0.8633], ["O", 0.9145, 0.3915, 0.6065], ["O", 0.6806, 0.6913, 0.7511], ["Al", 0.6157, 0.1264, 0.9353], ["O", 0.8135, 0.8036, 0.5054], ["O", 0.977, 0.5157, 0.8772], ["O", 0.1429, 0.1218, 0.4838], ["Al", 0.7985, 0.1529, 0.7116], ["O", 0.8758, 0.83, 0.5997], ["O", 0.2094, 0.1329, 0.6469], ["O", 0.8652, 0.6573, 0.8196], ["O", 0.9611, 0.5108, 0.5217], ["O", 0.2119, 0.027, 0.8745], ["O", 0.8512, 0.2686, 0.7459], ["Hf", 0.9446, 0.2124, 0.8055], ["O", 0.2606, 0.587, 0.5202], ["O", 0.9942, 0.0209, 0.788], ["O", 0.0984, 0.2227, 0.8436], ["O", 0.8837, 0.862, 0.9774], ["O", 0.7361, 0.4958, 0.8713], ["O", 0.7042, 0.4791, 0.7048], ["Al", 0.9123, 0.8449, 0.5442], ["O", 0.6191, 0.1264, 0.993], ["O", 0.5401, 0.0756, 0.8173], ["O", 0.6575, 0.604, 0.4874], ["O", 0.4743, 0.1287, 0.6517], ["Al", 0.8064, 0.0594, 0.8803], ["O", 0.8012, 0.1057, 0.8233], ["O", 0.0915, 0.2346, 0.7559], ["Hf", 0.4946, 0.2231, 0.781], ["O", 0.3276, 0.6635, 0.8204], ["O", 0.6843, 0.5474, 0.9615], ["O", 0.4563, 0.0976, 0.7332], ["Al", 0.6811, 0.0331, 0.7983], ["O", 0.7074, 0.8978, 0.7712], ["Hf", 0.3172, 0.9979, 0.7482], ["Hf", 0.0016, 0.9269, 0.7305], ["Al", 0.0381, 0.3882, 0.7377], ["Al", 0.2997, 0.5942, 0.6359], ["O", 0.7161, 0.1866, 0.8971], ["Hf", 0.8396, 0.6077, 0.73], ["Hf", 0.9231, 0.688, 0.8847], ["O", 0.291, 0.3217, 0.5001], ["O", 0.7328, 0.9984, 0.935], ["Hf", 0.4765, 0.9454, 0.6536], ["O", 0.571, 0.7091, 0.8459], ["O", 0.8685, 0.0122, 0.7048], ["O", 0.4799, 0.2595, 0.8565], ["O", 0.6563, 0.3964, 0.5902], ["O", 0.2914, 0.2671, 0.7016], ["O", 0.8929, 0.4145, 0.9837], ["O", 0.7786, 0.7039, 0.6724], ["Hf", 0.3402, 0.4419, 0.7131], ["O", 0.9644, 0.6524, 0.9482], ["O", 0.4494, 0.3733, 0.6623], ["Hf", 0.1091, 0.598, 0.5515], ["O", 0.1644, 0.0731, 0.9645], ["O", 0.0155, 0.9562, 0.5204], ["O", 0.3208, 0.9341, 0.6833], ["O", 0.8015, 0.4845, 0.7767], ["O", 0.9832, 0.6313, 0.6232], ["O", 0.1452, 0.0392, 0.7159], ["O", 0.3695, 0.4223, 0.9677], ["O", 0.5127, 0.7228, 0.5495], ["Hf", 0.0792, 0.9601, 0.842], ["Hf", 0.5619, 0.5755, 0.5749], ["O", 0.1512, 0.9217, 0.6024], ["O", 0.3147, 0.1904, 0.9072], ["Hf", 0.322, 0.4089, 0.5547], ["O", 0.1772, 0.355, 0.9173], ["O", 0.2159, 0.4853, 0.6639], ["O", 0.5317, 0.7517, 0.9381], ["O", 0.6312, 0.1304, 0.4859], ["O", 0.3159, 0.1472, 0.8], ["O", 0.7012, 0.9249, 0.8518], ["Al", 0.4273, 0.8483, 0.5447], ["Hf", 0.3693, 0.3563, 0.9055], ["O", 0.0766, 0.8583, 0.6733], ["Hf", 0.1322, 0.1708, 0.9099], ["O", 0.559, 0.8009, 0.6853], ["O", 0.8416, 0.3217, 0.843], ["O", 0.3432, 0.2819, 0.5932], ["Al", 0.0711, 0.779, 0.6215], ["O", 0.1884, 0.4404, 0.7505], ["O", 0.1525, 0.5499, 0.9675], ["O", 0.3935, 0.5393, 0.595]]}, "definitions": "The barrier for holes is the channel's valence edge less the insulator's, and that for electrons is the insulator's conduction edge less the channel's. By our own rule, the glass's valence edge passes over one filled level for every 20 anions, which in oxides usually puts it 0.2 to 0.7 eV under the highest, and with nitrogen can put it further. Its conduction edge passes over up to as many empty levels that are spread over fewer than ten atoms.", "run_times": ["r²SCAN and HSE06 on the channel's crystal in our DFT code (8 atoms): 44 s on 16 vCPUs (Intel Xeon).", "melt, quench and vibrations of the glass with PET-MAD, 6 runs (112 atoms): 1,629 to 2,533 s each on 4 vCPUs (AMD EPYC).", "r²SCAN relaxation of the glass in our DFT code, 6 runs (112 atoms): 223 to 724 s each on 16 vCPUs (AMD EPYC, Intel Xeon).", "levels of the glass in our DFT code, once with HSE06 and twice with dielectric-dependent PBE0, 6 runs (112 atoms): 414 to 774 s each on 16 vCPUs (AMD EPYC, Intel Xeon).", "melt and quench of the insulator on the channel with PET-MAD, 10 runs (230 atoms): 593 to 1,357 s each on 16 vCPUs (AMD EPYC, Intel Xeon).", "r²SCAN relaxation of the stack in our DFT code, 10 runs (230 atoms): 301 to 715 s each on 16 vCPUs (AMD EPYC, Intel Xeon)."]}